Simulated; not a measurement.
{"formula": "Ce2InBr8", "space_group": "C2/m", "property": "relaxed structure and formation energy", "method": {"name": "r²SCAN+U (U = 1 eV on Ce)", "program": "dft", "known_error": "On oxides and halides of Ce and uranium in our tests, it missed measured formation enthalpies by 0.04 eV per atom on average."}, "notes": ["A learned potential took the relaxation's first steps, and DFT finished it. No distortion of lower symmetry was looked for, except any that an order of spins or orbitals brings, so the crystal may be unstable against one.", "The hull is built from a list of measured and predicted phases of these elements, in the same method. Most of those were relaxed by a learned potential and then loosely by DFT, which in a few left the potential's cell as it was.", "The energies of the metals with a U, and of O₂, F₂ and Cl₂, each have a shift that is fitted to measured formation enthalpies.", "A label such as Br1 counts that element's sites, in the structure's order.", "Our list of phases has no other structure of this formula, so none was compared.", "The electrons with a U may settle in several states, and this is the lowest that a search found in this cell. The moment on Ce is the spin alone, without the orbital moment, which opposes the spin and is usually larger.", "Its gap is called direct or indirect in the zone of the magnetic cell, which is twice as large as the crystal's primitive cell and folds its bands.", "In our tests on UO₂, CeO₂ and CeF₃, the gap in r²SCAN+U was about 1 to 3 eV too narrow (against the measured gaps in Chen and Kaltsoyannis, J. Phys. Chem. C 126, 11426, 2022; Lukens et al., Chemical Science, 2023; and Itoh et al., Journal of Luminescence, 2009).", "r²SCAN+U can choose the wrong magnetic order, or give one to a crystal that really has none."], "caution": "Some of these results are doubtful; see the notes after them.", "values": {"formation_energy_eV_per_atom": -1.786, "energy_above_hull_meV_per_atom": 105, "band_gap_eV": 0.27, "gap_is_direct": false, "least_direct_gap_eV": 0.46, "density_g_per_cm3": 4.55, "volume_Å3_per_atom": 34.32, "magnetic_order": "antiferromagnetic", "kind_of_order_is_decided_in_this_method": false, "net_moment_μB_per_formula_unit": 0.0, "dimensions_of_bonding": 3, "is_polar": false, "nearest_neighbours_Å": {"In–Br": 2.77, "Ce–Br": 2.91}, "neighbours": {"Ce": "7 Br at 2.91 to 3.05 Å", "In": "6 Br (2 at 2.77 and 4 at 2.93 Å) [InBr₆ octahedron, angles 79 to 101°]", "Br1": "1 In at 2.77 Å and 1 Ce at 2.91 Å", "Br2": "2 Ce at 2.95 and 2.98 Å (103° apart)", "Br3": "1 In at 2.93 Å and 2 Ce at 3.05 Å"}, "lowest_mixture_of_other_formulas": [{"formula": "CeBr3", "space_group": "P6_3/m", "share_of_atoms": 0.636, "formation_energy_eV_per_atom": -2.246, "structure_is_from": "the Materials Project"}, {"formula": "InBr3", "space_group": "C2/m", "share_of_atoms": 0.182, "formation_energy_eV_per_atom": -1.024, "structure_is_from": "the Materials Project"}, {"formula": "CeIn2Br5", "space_group": "Pnma", "share_of_atoms": 0.182, "formation_energy_eV_per_atom": -1.519, "structure_is_from": "Alexandria"}], "energy_above_that_mixture_meV_per_atom": 105}, "structure": {"cell": {"a": 12.231, "b": 9.201, "c": 6.958, "beta": 105.36}, "sites": [["Ce", "4i", 0.3187, 0, 0.5481], ["In", "2a", 0, 0, 0], ["Br", "4i", 0.1297, 0, 0.7292], ["Br", "4i", 0.4369, 0, 0.2292], ["Br", "8j", 0.1604, 0.2024, 0.2536]], "relaxed_in": "r²SCAN+U (U = 1 eV on Ce)", "before_relaxation": {"source": "a calculated one from the Alexandria database", "space_group": "C2/m", "cell": {"a": 11.638, "b": 9.146, "c": 8.185, "beta": 102.42}, "sites": [["Ce", "4i", 0.3146, 0, 0.5533], ["In", "2a", 0, 0, 0], ["Br", "4i", 0.223, 0, 0.8372], ["Br", "4i", 0.4311, 0, 0.2748], ["Br", "8j", 0.1279, 0.1895, 0.3525]]}}, "notes_on_the_results": {"notes": ["The crystal's relaxation moved far from the starting structure.", "Through its 7 Br, Ce shares edges with 3 Ce and 1 In, and corners with 3 In. Through its 6 Br, In shares edges with 2 Ce, and corners with 6 Ce.", "The formation energy is relative to Ce's fitted energy, tetragonal In and solid Br₂.", "The magnetic order is undecided, since the states that were compared may fill their orbitals differently.", "Occupations of the f shells' natural orbitals, out of 1 for each spin, with U = 1 eV on Ce: Ce, majority 1.00, 0.05, 0.03, 0.02, 0.01 × 3 and minority 0.02 × 2, 0.01 × 5."]}, "run_times": {"relaxation_and_ground_state": ["The learned potential PET-MAD, first guess at the structure, which DFT may not use (11 atoms): 8 s on 4 vCPUs (AMD EPYC).", "r²SCAN+U single point, with its SCF unconverged (11 atoms, 24 k-points, spin-polarised): 2.6 min on 4 vCPUs (Intel Xeon).", "r²SCAN+U single point, 25 runs (spin-polarised): from 38 s (11 atoms, 72 k-points, light settings) to 7.8 min (22 atoms, 36 k-points, light settings) on 16 vCPUs, summing to 76 min.", "r²SCAN+U single point, 4 runs: from 93 s (22 atoms, 6 k-points, spin-polarised, light settings) to 6.0 min (11 atoms, 24 k-points, spin-polarised) on 4 vCPUs (Intel Xeon), summing to 15 min.", "r²SCAN+U single point (22 atoms, 120 k-points, spin-polarised): 10 min on 32 vCPUs (Intel Xeon).", "r²SCAN+U search for the lowest filling of the orbitals, 2 runs (spin-polarised, light settings): 4.6 min (22 atoms, 4 k-points) and 7.0 min (11 atoms, 9 k-points) on 4 vCPUs (Intel Xeon).", "r²SCAN+U relaxation, with its SCF unconverged (11 atoms, 100 k-points, spin-polarised, 3 steps): 5.0 min on 16 vCPUs (Intel Xeon).", "r²SCAN+U relaxation, 2 runs (11 atoms, spin-polarised): 90 s (105 k-points, 3 steps) and 37 min (100 k-points, 24 steps) on 16 vCPUs.", "r²SCAN+U single point with band energies, 2 runs (22 atoms, 120 k-points, spin-polarised): 3.9 min (bands at 47 k-points) and 4.3 min (bands at 94 k-points) on 16 vCPUs (Intel Xeon).", "Together these used 42 vCPU-hours."]}}